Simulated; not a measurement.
{"title": "On fluorinated β-Ga₂O₃(010), with 11.6 F per nm², one Ga atom takes 2 Cl in exchange for the surface's halide", "sort": "ligand exchange", "process": "A model of a step in thermal atomic layer etching. Materials and reagents are varied systematically, so this pair needn't be a known or workable etch.", "surface": "fluorinated β-Ga₂O₃(010), with 11.6 F per nm². The reacting atom is one of the top Ga atoms, chosen for its bonds to F. It starts with 3 F and 2 O as neighbours, of which no F is terminal.", "notation": "Each energy is that of its equation's right side less the left, so it's negative where energy is released. What isn't in square brackets is a gas.", "series": [{"series": "On fluorides and fluorinated surfaces, a metal atom takes 2 Cl in exchange for the surface's halide", "what_changes": "the surface", "here": "fluorinated β-Ga₂O₃(010), with 11.6 F per nm²"}, {"series": "On fluorinated β-Ga₂O₃(010), with 11.6 F per nm², one Ga atom takes 2 of an anionic ligand in exchange for the surface's halide", "what_changes": "the ligand", "here": "Cl"}, {"series": "On fluorinated β-Ga₂O₃(010), with 11.6 F per nm², one Ga atom takes one Cl after another", "what_changes": "their number", "here": 2}], "method": {"slab": "The slab was cut from the bulk crystal, with 6 planes, of which the lowest 2 are held. Some of the top layer's O were each exchanged for two F, at places that were sought with the learned potential PET-MAD and ranked in r²SCAN+rVV10. Its back has the same ending, which is held too. For this record DFT relaxed all but the 48 held atoms of the slab's 136 (Ga₄₈O₅₆F₃₂), in a periodic cell of 11.59 by 12.21 Å at 104° (1.37 nm²) that is 30 Å high.", "dft": "Plane-wave PAW DFT in our DFT code, with a cutoff of 570 eV (around which the plane waves fade out), the Γ point alone, Gaussian smearing of 0.02 eV and a dipole correction. Each gas is one molecule in a box, at the same cutoff. Structures were converged on r²SCAN+rVV10's own forces, to 0.03 eV/Å unless a doubt says otherwise, by our optimiser, in which a learned potential only chooses the next point. Each energy is then a single point with a search for lower electronic states, magnetic ones included. The values in HSE06-D3(BJ), rev-vdW-DF2, RPBE and ωB97M-V are such single points on r²SCAN+rVV10's structures, and not those methods' own minima or saddles. RPBE has no dispersion term, so can put a state that dispersion binds, as it does a large adsorbed molecule, far too high.", "search": "Each changed surface was searched with the potential PET-MAD-S 1.6, learned from r²SCAN without spin, with D3(BJ) added, in 144 to 624 relaxations from random starts, short hot dynamics, ligands placed anew and hops of anions. Only forms in which every ligand is whole and bonded to the reacting atom, and no other metal atom has moved by over 1.6 Å, were counted. Those counts include a deeper search, from new starts and with more moves of anions, for the surface with 2 Cl on its Ga atom and 2 F fewer and the surface without its Ga atom and 3 F. The vacancy was also searched without the limit on moves. Molecules' shapes and spins were searched with the learned potential OrbMol-v2. DFT relaxed the lowest one or few of each, and its own lowest is given. A lower form may exist."}, "known_errors": ["This sort missed our check against the temperatures at which chlorosilanes and TiCl₄ begin to etch fluoride powders, which tests only an order. Over 17 cases, the energy of an atom's whole removal from one flat face in r²SCAN+rVV10 put 28 of 38 like pairs (74%) in the measured order, where the mark was 75% and chance gives 50%. Those cases rest on seven slabs, and no other ligand or sort of surface was tested.", "A search with twice the effort and another seed led DFT to a form of one of the changed surfaces over 0.1 eV lower in 11 of 46 repeated cases (by up to 1.33 eV). Those repeats were made without any deeper search. On halides, slabs with 1.5 to 2.1 times the atoms changed 12 cases' energies by 0.076 eV on average (2.1% of their mean size), and by at most 0.22. VASP, on the same structures and where it found the same total moments, changed 26 cases' energies by 0.035 eV on average (1.3% of their mean size), and by at most 0.18. A finer k-mesh changed 24 cases' energies by 0.007 eV on average (0.2% of their mean size), and by at most 0.08.", "With two or more ligands on the atom, one search alone can miss a far lower form. ", "Molecules and crystals passed our check of the changes between like cases, against measured or tabulated enthalpies, which include the vibrations that these energies lack. r²SCAN+rVV10's mean errors, with their shares of the enthalpies' mean size, were 0.17 eV (5%) for 19 sublimations of halides, 0.10 eV (9%) for 13 gaseous dimers and adducts, 0.31 eV (33%) for 9 gas reactions that each exchange two to four F for Cl (half of it from InF₃ alone) and 0.33 eV (35%) for 4 reactions that form gaseous acetylacetonates. In the first two groups its values mostly lie above the enthalpies. On r²SCAN+rVV10's structures the four shares were 4, 8, 50 and 52% in HSE06-D3(BJ); 11, 10, 39 and 46% in rev-vdW-DF2; 43, 42, 41 and 53% in RPBE; 4, 5, 35 and 24% in ωB97M-V.", "Energies are electronic ones, extrapolated to no smearing, with no zero-point, thermal or entropy terms and no spin–orbit coupling. They hold for this slab and coverage, and the slab's size wasn't varied for this case.", "These are differences between minima. No barrier was calculated, nor any decomposition of the ligands, and each gas is the one written molecule, though some would condense or form larger ones."], "values": [{"quantity": "energy to take up the last ligand from its acid", "definition": "[the surface with 1 Cl on its Ga atom and 1 F fewer] + HCl → [the surface with 2 Cl on its Ga atom and 2 F fewer] + HF", "eV": {"r²SCAN+rVV10": 0.0, "HSE06-D3(BJ)": -0.17, "rev-vdW-DF2": -0.05, "RPBE": 0.09, "ωB97M-V": -0.02}, "agreement": "The 4 methods with dispersion span 0.17 eV."}, {"quantity": "energy for the atom to leave with its ligands", "definition": "[the surface with 2 Cl on its Ga atom and 2 F fewer] → [the surface without its Ga atom and 3 F] + GaFCl₂", "eV": {"r²SCAN+rVV10": 4.56, "HSE06-D3(BJ)": 4.13, "rev-vdW-DF2": 3.65, "RPBE": 1.58, "ωB97M-V": 4.49}, "agreement": "The 4 methods with dispersion agree on the sign, and span 0.91 eV, or 20% of r²SCAN+rVV10's value. RPBE, without dispersion, has the same sign as r²SCAN+rVV10."}, {"quantity": "energy for the atom to leave as its plain halide", "definition": "[the starting surface] → [the surface without its Ga atom and 3 F] + GaF₃", "eV": {"r²SCAN+rVV10": 4.97, "HSE06-D3(BJ)": 4.35, "rev-vdW-DF2": 3.98, "RPBE": 2.21, "ωB97M-V": 4.9}, "agreement": "The 4 methods with dispersion agree on the sign, and span 0.99 eV, or 20% of r²SCAN+rVV10's value. RPBE, without dispersion, has the same sign as r²SCAN+rVV10."}, {"quantity": "energy of the whole removal from this site", "definition": "[the starting surface] + 2 HCl → [the surface without its Ga atom and 3 F] + GaFCl₂ + 2 HF", "eV": {"r²SCAN+rVV10": 4.17, "HSE06-D3(BJ)": 3.43, "rev-vdW-DF2": 3.21, "RPBE": 1.45, "ωB97M-V": 4.08}, "agreement": "The 4 methods with dispersion agree on the sign, and span 0.96 eV, or 23% of r²SCAN+rVV10's value. RPBE, without dispersion, has the same sign as r²SCAN+rVV10."}, {"quantity": "energy of the vacancy's healing", "definition": "[the surface without its Ga atom and 3 F] → [the surface without its Ga atom and 3 F, with its other metal atoms free to change sites]", "eV": {"r²SCAN+rVV10": -1.22, "HSE06-D3(BJ)": -1.05, "rev-vdW-DF2": -0.94, "RPBE": -0.64, "ωB97M-V": -1.12}, "agreement": "The 4 methods with dispersion agree on the sign, and span 0.28 eV, or 23% of r²SCAN+rVV10's value. RPBE, without dispersion, has the same sign as r²SCAN+rVV10."}, {"quantity": "dimerisation energy of the product", "definition": "2 GaFCl₂ → (GaFCl₂)₂", "eV": {"r²SCAN+rVV10": -1.77, "HSE06-D3(BJ)": -1.59, "rev-vdW-DF2": -1.42, "RPBE": -1.02, "ωB97M-V": -1.68}, "agreement": "The 4 methods with dispersion agree on the sign, and span 0.35 eV, or 20% of r²SCAN+rVV10's value. RPBE, without dispersion, has the same sign as r²SCAN+rVV10."}, {"quantity": "energy to take up the last ligand from another reagent", "definition": "[the surface with 1 Cl on its Ga atom and 1 F fewer] + SiCl₄ → [the surface with 2 Cl on its Ga atom and 2 F fewer] + SiFCl₃", "eV": {"r²SCAN+rVV10": -0.54, "HSE06-D3(BJ)": -0.6, "rev-vdW-DF2": -0.53, "RPBE": -0.37, "ωB97M-V": -0.54}, "agreement": "The 4 methods with dispersion agree on the sign, and span 0.07 eV, or 13% of r²SCAN+rVV10's value. RPBE, without dispersion, has the same sign as r²SCAN+rVV10."}, {"quantity": "energy of the whole removal from this site by that reagent", "definition": "[the starting surface] + 2 SiCl₄ → [the surface without its Ga atom and 3 F] + GaFCl₂ + 2 SiFCl₃", "eV": {"r²SCAN+rVV10": 3.09, "HSE06-D3(BJ)": 2.56, "rev-vdW-DF2": 2.25, "RPBE": 0.53, "ωB97M-V": 3.04}, "agreement": "The 4 methods with dispersion agree on the sign, and span 0.84 eV, or 27% of r²SCAN+rVV10's value. RPBE, without dispersion, has the same sign as r²SCAN+rVV10."}], "notes": ["In the search for the surface with 2 Cl on its Ga atom and 2 F fewer, the learned potential met a form 0.31 eV below its own lowest, in which a ligand was no longer bonded to the reacting atom, and which DFT didn't calculate. That form was passed over, so the state may be metastable.", "The energies of leaving and removal are to the vacancy at the atom's own site. Adding the energy of healing gives them once its neighbours have moved."], "states": {"about": "All of these are r²SCAN+rVV10's, unless a key names another method. An atom's number is its place in the cell, and a bonded neighbour is any atom within about 1.3 times the sum of the covalent radii. A slab's gap and edges are those of the whole thin slab at its k-points, surface states and underside included, so they aren't the material's own. Where a molecule has no bound empty level, its LUMO is a state of its box. The dipole is the whole cell's, and is positive where its positive end is on top. Numbers differ from state to state. Positions are those of the reacting atom, its ligands and their bonded neighbours, or of the atoms around a vacancy, with the vacuum along +z.", "each": [{"state": "the starting surface", "formula": "Ga₄₈O₅₆F₃₂", "bonded_neighbours_Å": {"Ga125": "O102 1.85, O116 1.87, F109 1.93, F131 1.94, F129 1.98"}, "bonds_that_tie_it_to_the_surface_Å": {"Ga125": [1.85, 1.87, 1.93, 1.94, 1.98]}, "bader_charges_e": {"Ga125": 2.11}, "gap_eV": {"r²SCAN+rVV10": 3.34, "HSE06-D3(BJ)": 4.58}, "band_edges_from_the_vacuum_eV": {"r²SCAN+rVV10": {"highest_filled": -8.92, "lowest_empty": -5.59}, "HSE06-D3(BJ)": {"highest_filled": -9.83, "lowest_empty": -5.24}}, "dipole_e_Å": 0.0, "positions_Å": "O102 4.33 -0.01 13.62; F109 5.69 2.14 14.81; O116 2.88 2.11 14.84; Ga125 4.26 0.91 15.23; F129 5.79 0.00 16.08; F131 2.89 0.00 16.27"}, {"state": "the surface with 1 Cl on its Ga atom and 1 F fewer", "formula": "Ga₄₈O₅₆ClF₃₁", "other_starts_relaxed_by_dft_lie_higher_by_eV": [0.15, 0.5], "bonded_neighbours_Å": {"Ga125": "O116 1.85, O102 1.86, F109 1.96, F130 1.97, Cl136 2.35"}, "bonds_that_tie_it_to_the_surface_Å": {"Ga125": [1.85, 1.86, 1.96, 1.97]}, "ligands'_bonds_to_metal_atoms_Å": ["Cl: Cl136–Ga125 2.35, Cl136–Ga126 2.35"], "rise_from_its_starting_place_Å": 0.03, "bader_charges_e": {"Ga125": 2.01, "Cl136": -0.52}, "gap_eV": {"r²SCAN+rVV10": 3.37, "HSE06-D3(BJ)": 4.62}, "dipole_e_Å": 0.02}, {"state": "the surface with 2 Cl on its Ga atom and 2 F fewer", "formula": "Ga₄₈O₅₆Cl₂F₃₀", "other_starts_relaxed_by_dft_lie_higher_by_eV": [0.27, 0.32], "bonded_neighbours_Å": {"Ga125": "O116 1.85, O102 1.86, F109 1.93, Cl136 2.40, Cl135 2.41"}, "bonds_that_tie_it_to_the_surface_Å": {"Ga125": [1.85, 1.86, 1.93]}, "ligands'_bonds_to_metal_atoms_Å": ["Cl: Cl135–Ga125 2.41, Cl135–Ga127 2.28", "Cl: Cl136–Ga125 2.40, Cl136–Ga126 2.30"], "rise_from_its_starting_place_Å": 0.05, "bader_charges_e": {"Ga125": 1.93, "Cl135": -0.53, "Cl136": -0.53, "sum over the ligands": -1.06}, "gap_eV": {"r²SCAN+rVV10": 3.35, "HSE06-D3(BJ)": 4.53}, "band_edges_from_the_vacuum_eV": {"r²SCAN+rVV10": {"highest_filled": -8.82, "lowest_empty": -5.46}, "HSE06-D3(BJ)": {"highest_filled": -9.65, "lowest_empty": -5.12}}, "dipole_e_Å": 0.05, "positions_Å": "O102 4.33 0.02 13.68; F109 5.68 2.15 14.79; O116 2.84 2.12 14.84; Ga125 4.23 0.97 15.28; Ga126 7.42 -0.94 15.26; Ga127 1.46 -0.94 15.24; Cl135 2.69 0.04 16.89; Cl136 5.92 0.03 16.70"}, {"state": "HCl", "formula": "HCl", "bonded_neighbours_Å": {"H1": "Cl2 1.28"}, "bader_charges_e": {"H1": 0.29, "Cl2": -0.29}}, {"state": "HF", "formula": "HF", "bonded_neighbours_Å": {"H1": "F2 0.92"}, "bader_charges_e": {"H1": 0.72, "F2": -0.72}}, {"state": "the surface without its Ga atom and 3 F", "formula": "Ga₄₇O₅₆F₂₉", "other_starts_relaxed_by_dft_lie_higher_by_eV": [0.31], "bonded_neighbours_Å": {"Ga125": "F129 1.74, O103 1.90, O102 1.94, O115 1.96, O113 2.07", "O115": "Ga117 1.78, Ga99 1.89, Ga125 1.96", "O102": "Ga81 1.84, Ga98 1.87, Ga125 1.94", "Ga117": "F131 1.72, F110 1.94, O115 1.78, O90 1.88", "F129": "Ga125 1.74", "F127": "Ga124 1.72", "Ga97": "O112 1.91, O101 1.92, O85 1.93, O105 2.07, O73 2.13, F110 1.94", "Ga124": "F127 1.72, F109 1.87, O114 1.83, O101 1.87"}, "gap_eV": {"r²SCAN+rVV10": 3.19, "HSE06-D3(BJ)": 4.46}, "dipole_e_Å": -0.48, "positions_Å": "Ga97 4.27 13.74 13.60; O102 1.35 11.76 13.66; O115 -0.17 13.72 14.86; Ga117 1.11 14.94 15.05; Ga124 4.48 10.82 15.21; Ga125 -0.06 11.77 14.98; F127 4.19 11.77 16.62; F129 -0.16 11.69 16.72"}, {"state": "GaFCl₂", "formula": "GaCl₂F", "bonded_neighbours_Å": {"Ga1": "F2 1.73, Cl4 2.09, Cl3 2.09"}, "bader_charges_e": {"Ga1": 1.76, "F2": -0.7, "Cl3": -0.53, "Cl4": -0.53}, "homo_lumo_gap_eV": {"r²SCAN+rVV10": 5.86, "HSE06-D3(BJ)": 6.82}, "positions_Å": "Ga1 8.15 7.65 7.91; F2 8.42 9.35 7.76; Cl3 6.90 6.72 6.51; Cl4 9.10 6.64 9.48"}, {"state": "GaF₃", "formula": "GaF₃", "bonded_neighbours_Å": {"Ga1": "F4 1.72, F2 1.72, F3 1.72"}, "bader_charges_e": {"Ga1": 2.07, "F4": -0.69}}, {"state": "the surface without its Ga atom and 3 F, with its other metal atoms free to change sites", "formula": "Ga₄₇O₅₆F₂₉", "other_starts_relaxed_by_dft_lie_higher_by_eV": [0.27, 0.5], "bonded_neighbours_Å": {"Ga124": "O112 1.88, O114 1.89, O102 1.91, O103 1.95, F127 1.94", "O114": "Ga116 1.81, Ga124 1.89, Ga99 1.94", "O102": "Ga81 1.82, Ga98 1.89, Ga124 1.91", "Ga116": "F130 1.72, F126 1.92, O114 1.81, O90 1.85", "F127": "Ga125 1.87, Ga124 1.94", "Ga97": "O85 1.89, O111 1.89, O101 1.93, O105 2.02, O73 2.20, F126 1.94", "Ga98": "O86 1.87, O112 1.88, O102 1.89, O107 1.96, O74 1.98", "Ga125": "F128 1.86, F127 1.87, F110 1.90, F109 1.90, O103 2.02, O104 2.03"}, "gap_eV": {"r²SCAN+rVV10": 3.37, "HSE06-D3(BJ)": 4.61}, "dipole_e_Å": -0.31}, {"state": "(GaFCl₂)₂", "formula": "Ga₂Cl₄F₂", "bonded_neighbours_Å": {"Ga1": "F2 1.91, F6 1.91, Cl4 2.09, Cl3 2.09", "Ga5": "F2 1.91, F6 1.91, Cl8 2.09, Cl7 2.09"}, "bader_charges_e": {"Ga1": 1.82, "Ga5": 1.82, "F6": -0.74, "Cl8": -0.54}}, {"state": "SiCl₄", "formula": "SiCl₄", "bonded_neighbours_Å": {"Si1": "Cl3 2.02, Cl2 2.02, Cl5 2.02, Cl4 2.02"}, "bader_charges_e": {"Si1": 3.03, "Cl5": -0.76}}, {"state": "SiFCl₃", "formula": "SiCl₃F", "bonded_neighbours_Å": {"Si1": "F2 1.57, Cl3 2.01, Cl4 2.01, Cl5 2.01"}, "bader_charges_e": {"Si1": 3.14, "F2": -0.86, "Cl5": -0.76}}]}, "run_times": ["r²SCAN+rVV10 relaxation in our DFT code, with the learned potential PET-MAD choosing the steps, 13 runs (132 to 136 atoms): 33 to 250 s each on 16 vCPUs (AMD EPYC).", "r²SCAN+rVV10 single point in our DFT code, with a search for lower electronic states, 13 runs (132 to 136 atoms): 56 to 96 s each on 16 vCPUs (AMD EPYC).", "search for low forms with the learned potential PET-MAD and D3(BJ), 5 runs (132 to 136 atoms): 863 to 3,575 s each on 16 vCPUs (AMD EPYC, Intel Xeon).", "search for low forms with the learned potential PET-MAD and D3(BJ), 3 runs (132 to 136 atoms): 1,759 to 1,982 s each on 32 vCPUs (AMD EPYC, Intel Xeon).", "rev-vdW-DF2 single point in our DFT code, with a search for lower electronic states, 5 runs (132 to 136 atoms): 44 to 55 s each on 16 vCPUs (AMD EPYC).", "RPBE single point in our DFT code, with a search for lower electronic states, 5 runs (132 to 136 atoms): 32 to 46 s each on 16 vCPUs (AMD EPYC).", "HSE06-D3(BJ) single point in our DFT code, with a search for lower electronic states, 4 runs (132 to 136 atoms): 14 to 20 s each on one H200.", "ωB97M-V single point in our DFT code, with a search for lower electronic states, 4 runs (132 to 136 atoms): 28 to 46 s each on one H200.", "HSE06-D3(BJ) single point in our DFT code, with a search for lower electronic states (136 atoms): 16 s on one H100.", "ωB97M-V single point in our DFT code, with a search for lower electronic states (136 atoms): 41 s on one H100.", "search for a molecule's low forms with the learned potential OrbMol-v2, 7 runs (2 to 7 atoms): 9 to 20 s each on 8 vCPUs (AMD EPYC, Intel Xeon).", "r²SCAN+rVV10 relaxation of a molecule in our DFT code, with the learned potential OrbMol-v2 choosing the steps, 7 runs (2 to 8 atoms): 12 to 17 s each on 16 vCPUs (AMD EPYC).", "r²SCAN+rVV10 single point of a molecule in our DFT code, with a search for lower electronic states, 6 runs (2 to 5 atoms): 28 to 37 s each on 8 vCPUs (AMD EPYC).", "rev-vdW-DF2 single point of a molecule in our DFT code, with a search for lower electronic states, 6 runs (2 to 5 atoms): 18 to 26 s each on 8 vCPUs (AMD EPYC).", "RPBE single point of a molecule in our DFT code, with a search for lower electronic states, 6 runs (2 to 5 atoms): 9 to 12 s each on 8 vCPUs (AMD EPYC).", "HSE06-D3(BJ) single point of a molecule in our DFT code, with a search for lower electronic states, 6 runs (2 to 5 atoms): 17 to 28 s each on 8 vCPUs (AMD EPYC).", "ωB97M-V single point of a molecule in our DFT code, with a search for lower electronic states, 6 runs (2 to 5 atoms): 60 to 99 s each on 8 vCPUs (AMD EPYC).", "r²SCAN+rVV10 single point of a molecule in our DFT code, with a search for lower electronic states (8 atoms): 21 s on 16 vCPUs (AMD EPYC).", "rev-vdW-DF2 single point of a molecule in our DFT code, with a search for lower electronic states (8 atoms): 17 s on 16 vCPUs (AMD EPYC).", "RPBE single point of a molecule in our DFT code, with a search for lower electronic states (8 atoms): 9 s on 16 vCPUs (AMD EPYC).", "HSE06-D3(BJ) single point of a molecule in our DFT code, with a search for lower electronic states (8 atoms): 14 s on one H200.", "ωB97M-V single point of a molecule in our DFT code, with a search for lower electronic states (8 atoms): 23 s on one H200."]}